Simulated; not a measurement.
{"formula": "Ca3Mg2V3O12", "space_group": "I4_1/acd", "property": "refractive index and optical absorption", "method": {"name": "r²SCAN+U by independent particles, moved to HSE06's gap, without excitons, local fields, phonons or spin–orbit coupling", "program": "dft", "known_error": "We have no test on magnets, and in our tests on 54 other crystals with direct gaps over 1.2 eV, it missed the refractive index measured below the gap by 3% on average."}, "notes": ["HSE06 can hold up moments and open a false gap in a compound that is really a metal, as many with one d electron or a mixed valence are.", "The onsets share the error of HSE06's gap. In our tests on seven magnetic oxides of Ti or V, HSE06's gap was 0.9 to 2.2 eV wider than the measured one.", "The remaining notes are on the crystal's structure and ground state.", "r²SCAN+U can choose the wrong magnetic order, or give one to a crystal that really has none.", "A U can give moments to a compound with one d electron that really has none, as it does the metal SrVO₃, and VO₂, whose ions really pair.", "With a U, an order of the d orbitals can distort a crystal far more than it really does."], "caution": "Some of these results are doubtful; see the notes after them.", "values": {"refractive_index_at_long_wavelengths": 1.95, "electronic_permittivity": 3.81, "refractive_index_at_589_nm": 2.07, "refractive_index_at_589_nm_by_polarisation": {"across c": 2.04, "along c": 2.11}, "birefringence_at_long_wavelengths": 0.011, "birefringence_at_589_nm": 0.07, "abbe_number": null, "onset_of_direct_absorption_at_1_per_μm_eV": 2.15, "onset_above_band_gap_eV": 0.08, "onset_of_direct_absorption_at_10_per_μm_eV": 5.32, "direct_absorption_at_589_nm_per_μm": 0.13, "efficiency_of_an_ideal_solar_cell_0.5_μm_thick_by_direct_absorption_percent": 10.7}, "structure": {"origin_choice": 2, "cell": {"a": 12.381, "c": 12.514}, "sites": [["Ca", "8b", 0, 0.25, 0.125], ["Ca", "16e", 0.1226, 0, 0.25], ["Mg", "16c", 0, 0, 0], ["V", "8a", 0, 0.25, 0.375], ["V", "16e", 0.3733, 0, 0.25], ["O", "32g", 0.0404, 0.0503, 0.6556], ["O", "32g", 0.0543, 0.1544, 0.9698], ["O", "32g", 0.1559, 0.0364, 0.4471]], "relaxed_in": "r²SCAN+U (U = 1 eV on V)", "starting_structure": "a guess, made by putting other elements into another crystal's structure, and relaxing or resizing it with learned potentials"}, "ground_state": {"method": "r²SCAN+U", "program": "dft", "energy_above_hull_meV_per_atom": 0, "magnetic_order": "ferromagnetic"}, "notes_on_the_results": {"notes": ["Every transition is moved up by 1.46 eV, which makes the least direct gap 2.07 eV, as in HSE06. That is also its band gap.", "The transition across r²SCAN+U's least direct gap, at Γ, is forbidden or nearly so: its Kane energy 2|p|²/m is under 0.01 eV. No transition at that point up to 3.0 eV higher has a mean Kane energy of 1 eV.", "The polarisations' onsets lie close together: their spread, from where one reaches 1 per μm to where all do, is 0.06 eV.", "Up to 9 eV, the mean ε₂, smoothed by 0.1 eV, has peaks of 0.55 at 2.5 eV, 0.16 at 4.3 eV, 3.5 at 6.2 eV and 5.6 at 8.4 eV.", "Light of 589 nm lies above the direct gap, so the index there is the real part of a complex one, which we haven't tested and which can change fast with the wavelength. The mean index doesn't rise from 656 nm to 486, where it is 2.01 and 1.82, so it has no Abbe number.", "Sunlight (AM1.5G) offers 13.1 mA/cm² above the band gap of 2.07 eV, of which a film 500 nm thick on a mirror, with no reflection at its front, absorbs 6.7. With only the radiative loss of a perfect absorber with that gap, a film's efficiency would be 10.7%. That is as uncertain as the absorption near the edge.", "The shift exceeds the gap that it corrects, so the strength of the absorption near the edge is uncertain. Where that absorption is strong, the index is uncertain too, even at long wavelengths. In a magnet one shift for all transitions is crude, and those within an ion's own shell, which colour many such crystals, are missing.", "The remaining notes are on the crystal's structure and ground state.", "The crystal's relaxation began in space group Ia-3d with 80 atoms in the primitive cell, and didn't keep that symmetry."]}, "run_times": {"this_property": ["HSE06 single point with band energies (80 atoms, 4 k-points, bands at 4 k-points, spin-polarised): 6.4 min on 32 vCPUs (Intel Xeon).", "r²SCAN+U single point with independent-particle optics (80 atoms, 45 k-points, 659 bands, k·p interpolation between the k-points, spin-polarised): 18 min on 16 vCPUs (Intel Xeon).", "r²SCAN+U single point with independent-particle optics (80 atoms, 45 k-points, 1 k-point for the optics, 218 empty bands, spin-polarised): 16 min on 16 vCPUs (Intel Xeon).", "Together these used 12 vCPU-hours."]}}